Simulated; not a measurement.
{"formula": "U2Pt2In", "space_group": "P4/mbm", "property": "magnetic ground state among collinear orders", "method": {"name": "r²SCAN", "program": "dft", "known_error": "On compounds of Ce, Yb and the actinides in our tests, it told rightly whether a magnet has a net moment or is an antiferromagnet in 29 of 41, and gave moments to 30 of 43 that have no magnetic order. Its competing phases and elements may have used any of our builds. Put on one zero, their energies agreed within 0.13 meV per atom in nine of ten, but about one magnetic run in fifty ended in another state."}, "notes": ["The moments are spins alone, and a site's is that within a sphere whose radius is about 0.4 of its atom's shortest bond.", "The values with spin–orbit coupling rest on a further run, with no atom moved and the spins started along c. All the others leave it out. A small change in an actinide's spin doesn't show that the coupling matters little.", "A partly filled 5f shell has several states in r²SCAN, and a calculation can end in one that is up to 0.1 eV per atom above the lowest, with another gap and another ranking of the magnetic orders. In our tests, r²SCAN's volumes for metals with moments on uranium ran from 4% too small to 7% too large.", "The moments on uranium are the spins alone, without the orbital moment, which opposes the spin and is usually as large or larger. The real moments on uranium, and their order, may be quite different, and in many such metals they vanish.", "DFT can miss strong correlation in the 5f bands of uranium, so the real states at the Fermi level may be quite different.", "r²SCAN can give a metal moments that are too large, or that the real one lacks, and can choose the wrong order."], "caution": "Some of these results are doubtful; see the notes after them.", "values": {"magnetic_order": "antiferromagnetic", "kind_of_order_is_decided_in_this_method": false, "net_moment_μB_per_formula_unit": 0.0, "site_moments_μB": {"U": [2.17, -2.17]}, "with_spin_orbit": {"sizes_of_spin_moments_μB": {"U": 1.97}}, "without_it_on_the_same_k_points": {"sizes_of_spin_moments_μB": {"U": 2.17}}, "list_of_orders": [{"order": "the ground state's order (spins opposed in all of the U–U pairs at 3.73 Å, all at 3.79 Å and half at 4.08 Å)", "energy_meV_per_magnetic_atom": -26}, {"order": "spins opposed in all of the U–U pairs at 3.73 Å, none at 3.79 Å and all at 4.08 Å", "energy_meV_per_magnetic_atom": -19.6}, {"order": "spins opposed in none of the U–U pairs at 3.73 Å, none at 3.79 Å and all at 4.08 Å", "energy_meV_per_magnetic_atom": -12.1}, {"order": "parallel spins", "energy_meV_per_magnetic_atom": 0}]}, "structure": {"cell": {"a": 7.787, "c": 3.73}, "sites": [["U", "4g", 0.172, 0.672, 0], ["Pt", "4h", 0.3688, 0.8688, 0.5], ["In", "2b", 0, 0, 0.5]], "relaxed_in": "r²SCAN", "starting_structure": "a calculated one from the Materials Project"}, "ground_state": {"method": "r²SCAN", "program": "dft", "energy_above_hull_meV_per_atom": 0}, "notes_on_the_results": {"notes": ["By their coarse meshes of k-points, the list's energies can be several meV off.", "The crystal's relaxation began in space group P4_2/mnm with 20 atoms in the primitive cell, and ended within 0.03 Å of the higher symmetry of space group P4/mbm.", "The magnetic order is undecided, since the lowest states are too close to rank with confidence. One of them has a net moment of 1.2 μB per formula unit, and the values are for another. Spins are opposed in all of the U–U pairs at 3.73 Å and in all at 3.79 Å.", "This is the lowest state found from 52 collinear starts. The list's distances and energies, per U, are from rougher runs with fewer k-points, on one structure close to the final one. With the two compared states relaxed and with the full k-points, this state lies 12.5 meV per U below parallel spins. The list leaves out further states, from +8.2 up.", "In its magnetic order, a distortion shifts atoms by up to 0.01 Å, which is averaged out in the structure that is given."]}}